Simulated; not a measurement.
{"formula": "SrRuGa2", "space_group": "R-3m", "property": "orbital make-up of the electronic states", "method": {"name": "r²SCAN, with Löwdin's projections of the states", "program": "our DFT code", "known_error": "In our tests on 61 crystals, our DFT code and VASP agreed within 0.05 eV on a centre and 1 point on a share nine times in ten, but another choice of orbitals often changes a share by 10 to 60% of itself, and typically moves a centre by 0.1 eV, or by 0.3 for an early metal's d and 0.7 for a metal's p."}, "notes": ["Our DFT code projects the states on free atoms' orbitals, made orthogonal by Löwdin's method, and our own script averages over energy, so counts and shares are approximate.", "A shell's centre is the mean energy of the middle 80% of its filled states, over all its element's atoms, and its marks are the means around their 10% and 90% points. Its count includes its share of the bonds, so a formally empty shell has one too.", "Energies are from the Fermi level, and states are counted down to −12 eV, or −17 for Ga 4s and Ga 4p. A shell may have gaps between its marks, so its centre is a mean and needn't be a level. Weight in a distant band can pull a mark far out, and the centre too.", "Densities of states are of both spins, and are converged to about 5%, except beside narrow peaks and in dips. Those at the Fermi level are averaged over about 0.1 eV, so beside a steep edge they take in its tail.", "The rest of the states lies in shells that aren't named, such as most elements' outer s, or in no orbital, as between the atoms. Most metals' empty p shells aren't projected on, so their neighbours' counts and shares take in part of that weight.", "The empty d shell of Sr is projected on for the shares, and not for the counts.", "The d shell of Sr is wide enough to take in part of the neighbours' states, so its weight at the Fermi level can be too high."], "values": {"filled_shells": {"Ru 4d": {"electrons_per_atom": 7.7, "centre_eV": -1.72, "lower_mark_eV": -4.1, "upper_mark_eV": -0.7}, "Ga 4s": {"electrons_per_atom": 1.2, "centre_eV": -6.47, "lower_mark_eV": -8.9, "upper_mark_eV": -2.3}, "Ga 4p": {"electrons_per_atom": 2.3, "centre_eV": -2.71, "lower_mark_eV": -6.7, "upper_mark_eV": -0.5}}, "states_at_the_fermi_level_per_eV_per_atom": 0.42, "mean_states_per_eV_per_atom_in_ranges_from_the_fermi_level": {"−1.5 to 0 eV": 1.02, "−0.3 to 0 eV": 0.37, "0 to 0.3 eV": 0.43, "0 to 1.5 eV": 0.55}, "shares_at_the_fermi_level_percent": {"Ga 4p": 39, "Ru 4d": 34, "Sr 4d": 18, "Ga 4s": 3, "the rest": 6}, "states_at_the_fermi_level_per_eV_per_atom_of_its_element": {"Sr 4d": 0.3, "Ru 4d": 0.57, "Ga 4s": 0.022, "Ga 4p": 0.32}}, "structure": {"cell": {"a": 4.252, "c": 16.804}, "sites": [["Sr", "3a", 0, 0, 0], ["Ru", "3b", 0, 0, 0.5], ["Ga", "6c", 0, 0, 0.2021]], "relaxed_in": "r²SCAN", "starting_structure": "a calculated one from the Alexandria database"}, "ground_state": {"method": "r²SCAN", "program": "our DFT code", "energy_above_hull_meV_per_atom": 58, "magnetic_order": "none"}, "notes_on_the_results": {"notes": ["Within 1.5 eV of the Fermi level the density of states, per eV and atom and averaged over about 0.1 eV, is highest (2.13) at −1.10 eV. It stays above half of that from −1.48 to −0.93 eV. Within 1.5 eV of the Fermi level it is lowest (0.35) at −0.20 eV."]}, "run_times": {"this_property": ["Our DFT code, r²SCAN single point with density of states, 2 runs (4 atoms, 10×10×10 k-mesh, 18×18×18 k-mesh for the density of states): 11 to 12 s each on 16 vCPUs (AMD EPYC).", "Of these, the runs added for the analysis of the shells (methods run: r²SCAN) used 2.9 vCPU-minutes.", "Of these, the runs added for the analysis of the Fermi level (methods run: r²SCAN) used 3.2 vCPU-minutes.", "A calculation may also rest on runs that weren't added for it."]}}